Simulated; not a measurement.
{"formula": "TaCrMn", "space_group": "Imma", "property": "relaxed structure and formation energy", "method": {"name": "r²SCAN", "program": "dft", "known_error": "On magnetic metals in our tests, it missed measured formation enthalpies by 0.08 eV per atom and volumes by 2% on average. Its competing phases and elements may have used any of our builds. Put on one zero, their energies agreed within 0.13 meV per atom in nine of ten, but about one magnetic run in fifty ended in another state."}, "notes": ["A learned potential took the relaxation's first steps, and DFT finished it. No distortion of lower symmetry was looked for, except any that an order of spins or orbitals brings, so the crystal may be unstable against one.", "The values with spin–orbit coupling rest on a further run, with no atom moved and the spins started along c. All the others leave it out.", "The hull is built from a list of measured and predicted phases of these elements, in the same method. Most of those were relaxed by a learned potential and then loosely by DFT, which in a few left the potential's cell as it was.", "In our tests the cohesive energies of 22 transition metals missed by 0.4 eV per atom on average, and a compound carries its elements' errors in proportion.", "The states at the Fermi level are averaged over about 0.1 eV.", "The formation energy is relative to bcc Ta, antiferromagnetic bcc Cr and antiferromagnetic δ-Mn (lower in r²SCAN than its usual form).", "Our list of phases has no other structure of this formula, so none was compared.", "r²SCAN puts the magnetic metals Cr, Fe and Co too low in energy beside many of their compounds, so one that has been made can seem unstable, most of all where that element is among its competing phases. In our tests, the formation energies of CoSb, Co₂P, Zr₂Co, HfCo₂, FeGe, FeSi and Cr₃Si lay about 0.1 to 0.2 eV per atom above measured ones, but those of Pt's alloys with Cr or Fe (CrPt₃, FePt, FePt₃ and Fe₃Pt) lay about as far below.", "r²SCAN can give a metal moments that are too large, or that the real one lacks, and can choose the wrong order."], "caution": "Some of these results are doubtful; see the notes after them.", "structure": {"cell": {"a": 4.811, "b": 4.978, "c": 6.856}, "sites": [["Ta", "4e", 0, 0.25, 0.6246], ["Cr", "4c", 0.25, 0.25, 0.25], ["Mn", "4a", 0, 0, 0]], "relaxed_in": "r²SCAN", "before_relaxation": {"source": "a calculated one from the Alexandria database", "space_group": "Imma", "cell": {"a": 4.807, "b": 4.95, "c": 6.853}, "sites": [["Ta", "4e", 0, 0.25, 0.6235], ["Cr", "4c", 0.25, 0.25, 0.25], ["Mn", "4a", 0, 0, 0]]}}, "values": {"formation_energy_eV_per_atom": 0.003, "energy_above_hull_meV_per_atom": 90, "cohesive_energy_eV_per_atom": 4.89, "band_gap_eV": 0.0, "states_at_fermi_level_per_eV_per_atom": 1.0, "unenhanced_sommerfeld_coefficient_mJ_per_K2_per_mol_of_atoms": 2.35, "density_g_per_cm3": 11.64, "volume_Å3_per_atom": 13.68, "magnetic_order": "antiferromagnetic", "kind_of_order_is_decided_in_this_method": true, "net_moment_μB_per_formula_unit": 0.0, "formation_energy_with_spin_orbit_eV_per_atom": -0.002, "band_gap_with_spin_orbit_eV": 0.0, "states_at_fermi_level_with_spin_orbit_per_eV_per_atom": 1.0, "dimensions_of_bonding": 3, "is_polar": false, "nearest_neighbours_Å": {"Cr–Cr": 2.41, "Cr–Mn": 2.44, "Ta–Cr": 2.84}, "neighbours": {"Ta": "6 Cr (2 at 2.84 and 4 at 2.90 Å), 6 Mn (4 at 2.84 and 2 at 2.86 Å) and 4 Ta (2 at 2.96 and 2 at 3.02 Å)", "Cr": "2 Cr at 2.41 Å, 4 Mn at 2.44 Å and 6 Ta (2 at 2.84 and 4 at 2.90 Å) [icosahedron]", "Mn": "4 Cr at 2.44 Å, 2 Mn at 2.49 Å and 6 Ta (4 at 2.84 and 2 at 2.86 Å) [icosahedron]"}, "lowest_mixture_of_other_formulas": [{"formula": "TaMn", "space_group": "Pm-3m", "share_of_atoms": 0.667, "formation_energy_eV_per_atom": -0.131, "structure_is_by_analogy": true}, {"formula": "Cr", "share_of_atoms": 0.333}], "energy_above_that_mixture_meV_per_atom": 90}, "notes_on_the_results": {"notes": ["The relaxed crystal is itself among the listed phases, one from Alexandria.", "In its magnetic order, a distortion strains the crystal by up to 0.2%, which is averaged out in the structure that is given."]}, "run_times": {"relaxation_and_ground_state": ["The learned potential PET-OMat, first guess at the structure, which DFT may not use (6 atoms): 9 s on 4 vCPUs (AMD EPYC).", "r²SCAN single point, 3 runs (6 atoms, spin-polarised): from 13 s (5×5×5 k-mesh) to 5.4 min (8×8×8 k-mesh, light settings) on 4 vCPUs (AMD EPYC), summing to 6.1 min.", "r²SCAN relaxation, 6 runs (spin-polarised): from 11 s (6 atoms, 8×8×8 k-mesh, 4 steps) to 33 s (6 atoms, 8×8×8 k-mesh, 9 steps) on 16 vCPUs (AMD EPYC), summing to 1.9 min.", "r²SCAN single point, 12 runs: from 11 s (6 atoms, 8×8×8 k-mesh, light settings) to 84 s (12 atoms, 256 k-points, spin-polarised, light settings) on 4 vCPUs (AMD EPYC), summing to 7.3 min.", "r²SCAN single point, 8 runs (spin-polarised): from 11 s (6 atoms, 8×8×8 k-mesh, light settings) to 35 s (12 atoms, 576 k-points) on 16 vCPUs (AMD EPYC), summing to 2.5 min.", "r²SCAN single point with band energies (12 atoms, 576 k-points, bands at 392 k-points, spin-polarised): 73 s on 16 vCPUs (AMD EPYC).", "r²SCAN single point with density of states (12 atoms, 108 k-points, 864-point k-mesh for the density of states, spin-polarised): 21 s on 16 vCPUs (AMD EPYC).", "r²SCAN+SOC single point with density of states (12 atoms, 108 k-points, 864-point k-mesh for the density of states): 94 s on 16 vCPUs (AMD EPYC).", "Together these used 2.9 vCPU-hours."]}}